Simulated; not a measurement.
{"series": "Ions by the loss of H from BHBrₙ, in the gas", "what_changes": "the number of Br ligands, n", "about": "These values are gathered from the members' own records, and the series may have further members that aren't given here. A pair of members is compared in the methods that have both. The methods disagree on it if two put it in opposite orders, each by more than any stated margin, and it's otherwise too close to tell if one is within that margin. Signs are counted likewise. A percentage is null where the mean size is within the margin. Agreement between methods doesn't show that they're right.", "quantities": [{"quantity": "the threshold at 0 K of dissociative attachment, with the electron on what is lost, in eV", "methods_and_checks": ["A threshold is the least energy that an electron has to bring for the parts at rest, with no barrier or resonance calculated, and a negative one means that the step gives out energy. Single points in PySCF, in a triple-zeta basis with diffuse functions (quadruple zeta for CCSD(T)), on ωB97X-D3(BJ) structures, with a shared spin–orbit shift and, unless the value is vertical, zero-point energy. A member may never have been made. Each ion has the lowest form that any start reached. Other isomers weren't searched for, and may lie lower. Thresholds of attachment aren't checked against measurements."], "members": [{"member": "e⁻ + BH → B + H⁻", "ωB97M-V": 2.78, "PBE0-D3(BJ)": 2.76, "r²SCAN-D4": 2.61, "B2GP-PLYP-D3(BJ)": 2.89, "CCSD(T)": 2.78}, {"member": "e⁻ + BHBr → BBr + H⁻", "ωB97M-V": 1.92, "PBE0-D3(BJ)": 2.36, "r²SCAN-D4": 2.38, "B2GP-PLYP-D3(BJ)": 2.34, "CCSD(T)": 1.94}, {"member": "e⁻ + BHBr2 → BBr2 + H⁻", "ωB97M-V": 3.7, "PBE0-D3(BJ)": 3.64, "r²SCAN-D4": 3.48, "B2GP-PLYP-D3(BJ)": 3.81, "CCSD(T)": 3.67}], "agreement": {"margin": 0.05, "all methods": {"on_each_member's_sign": {"agree": 3, "disagree": 0}, "on_each_pair's_order": {"agree": 3, "disagree": 0}}, "PBE0-D3(BJ) against ωB97M-V": {"on_each_member's_sign": {"agree": 3, "disagree": 0}, "on_each_pair's_order": {"agree": 3, "disagree": 0}, "mean_difference": 0.12, "mean_absolute_difference_as_percent_of_the_mean_size": 6.2, "mean_absolute_difference_in_changes_between_members_as_percent_of_their_mean_size": 28.1}, "r²SCAN-D4 against ωB97M-V": {"on_each_member's_sign": {"agree": 3, "disagree": 0}, "on_each_pair's_order": {"agree": 3, "disagree": 0}, "mean_difference": 0.0233, "mean_absolute_difference_as_percent_of_the_mean_size": 10.1, "mean_absolute_difference_in_changes_between_members_as_percent_of_their_mean_size": 38.2}, "B2GP-PLYP-D3(BJ) against ωB97M-V": {"on_each_member's_sign": {"agree": 3, "disagree": 0}, "on_each_pair's_order": {"agree": 3, "disagree": 0}, "mean_difference": 0.213, "mean_absolute_difference_as_percent_of_the_mean_size": 7.6, "mean_absolute_difference_in_changes_between_members_as_percent_of_their_mean_size": 17.4}, "CCSD(T) against ωB97M-V": {"on_each_member's_sign": {"agree": 3, "disagree": 0}, "on_each_pair's_order": {"agree": 3, "disagree": 0}, "mean_difference": -0.00333, "mean_absolute_difference_as_percent_of_the_mean_size": 0.6, "mean_absolute_difference_in_changes_between_members_as_percent_of_their_mean_size": 2.8}}}, {"quantity": "the threshold at 0 K of dissociative ionisation, in eV", "methods_and_checks": ["A threshold is the least energy that an electron has to bring for the parts at rest, with no barrier or resonance calculated, and a negative one means that the step gives out energy. Single points in PySCF, in a triple-zeta basis with diffuse functions (quadruple zeta for CCSD(T)), on ωB97X-D3(BJ) structures, with a shared spin–orbit shift and, unless the value is vertical, zero-point energy. A member may never have been made. Each ion has the lowest form that any start reached. Other isomers weren't searched for, and may lie lower. The check that follows covers only the members that are marked as within it. On 16 measured thresholds of dissociative ionisation (of halomethanes, three hydrides and three carbonyls), ωB97M-V is off by a mean of 0.25 eV (2.1%), which passes the limit of 3% that was set beforehand, as do its trends."], "members": [{"member": "e⁻ + BH → B⁺ + H + 2 e⁻", "ωB97M-V": 11.79, "PBE0-D3(BJ)": 11.99, "r²SCAN-D4": 12.05, "B2GP-PLYP-D3(BJ)": 11.86, "CCSD(T)": 11.73}, {"member": "e⁻ + BHBr → BBr⁺ + H + 2 e⁻", "ωB97M-V": 12.38, "PBE0-D3(BJ)": 12.4, "r²SCAN-D4": 12.37, "B2GP-PLYP-D3(BJ)": 12.32, "CCSD(T)": 12.38}, {"member": "e⁻ + BHBr2 → BBr2⁺ + H + 2 e⁻", "ωB97M-V": 11.47, "PBE0-D3(BJ)": 11.43, "r²SCAN-D4": 11.41, "B2GP-PLYP-D3(BJ)": 11.39, "CCSD(T)": 11.51}], "agreement": {"margin": 0.05, "all methods": {"on_each_member's_sign": {"agree": 3, "disagree": 0}, "on_each_pair's_order": {"agree": 3, "disagree": 0}}, "PBE0-D3(BJ) against ωB97M-V": {"on_each_member's_sign": {"agree": 3, "disagree": 0}, "on_each_pair's_order": {"agree": 3, "disagree": 0}, "mean_difference": 0.06, "mean_absolute_difference_as_percent_of_the_mean_size": 0.7, "mean_absolute_difference_in_changes_between_members_as_percent_of_their_mean_size": 26.4}, "r²SCAN-D4 against ωB97M-V": {"on_each_member's_sign": {"agree": 3, "disagree": 0}, "on_each_pair's_order": {"agree": 3, "disagree": 0}, "mean_difference": 0.0633, "mean_absolute_difference_as_percent_of_the_mean_size": 0.9, "mean_absolute_difference_in_changes_between_members_as_percent_of_their_mean_size": 35.2}, "B2GP-PLYP-D3(BJ) against ωB97M-V": {"on_each_member's_sign": {"agree": 3, "disagree": 0}, "on_each_pair's_order": {"agree": 3, "disagree": 0}, "mean_difference": -0.0233, "mean_absolute_difference_as_percent_of_the_mean_size": 0.6, "mean_absolute_difference_in_changes_between_members_as_percent_of_their_mean_size": 16.5}, "CCSD(T) against ωB97M-V": {"on_each_member's_sign": {"agree": 3, "disagree": 0}, "on_each_pair's_order": {"agree": 3, "disagree": 0}, "mean_difference": -0.00667, "mean_absolute_difference_as_percent_of_the_mean_size": 0.3, "mean_absolute_difference_in_changes_between_members_as_percent_of_their_mean_size": 11.0}}}, {"quantity": "the threshold at 0 K of dissociative attachment, with the electron on what remains, in eV", "methods_and_checks": ["A threshold is the least energy that an electron has to bring for the parts at rest, with no barrier or resonance calculated, and a negative one means that the step gives out energy. Single points in PySCF, in a triple-zeta basis with diffuse functions (quadruple zeta for CCSD(T)), on ωB97X-D3(BJ) structures, with a shared spin–orbit shift and, unless the value is vertical, zero-point energy. A member may never have been made. Each ion has the lowest form that any start reached. Other isomers weren't searched for, and may lie lower. Thresholds of attachment aren't checked against measurements."], "members": [{"member": "e⁻ + BH → B⁻ + H", "ωB97M-V": 3.22, "PBE0-D3(BJ)": 2.88, "r²SCAN-D4": 2.72, "B2GP-PLYP-D3(BJ)": 3.18, "CCSD(T)": 3.24}, {"member": "e⁻ + BHBr → BBr⁻ + H", "ωB97M-V": 2.55, "PBE0-D3(BJ)": 2.57, "r²SCAN-D4": 2.63, "B2GP-PLYP-D3(BJ)": 2.64, "CCSD(T)": 2.5}, {"member": "e⁻ + BHBr2 → BBr2⁻ + H", "ωB97M-V": 2.77, "PBE0-D3(BJ)": 2.77, "r²SCAN-D4": 2.78, "B2GP-PLYP-D3(BJ)": 2.83, "CCSD(T)": 2.68}], "agreement": {"margin": 0.05, "all methods": {"on_each_member's_sign": {"agree": 3, "disagree": 0}, "on_each_pair's_order": {"agree": 2, "disagree": 1}}, "PBE0-D3(BJ) against ωB97M-V": {"on_each_member's_sign": {"agree": 3, "disagree": 0}, "on_each_pair's_order": {"agree": 3, "disagree": 0}, "mean_difference": -0.107, "mean_absolute_difference_as_percent_of_the_mean_size": 4.2, "mean_absolute_difference_in_changes_between_members_as_percent_of_their_mean_size": 53.7}, "r²SCAN-D4 against ωB97M-V": {"on_each_member's_sign": {"agree": 3, "disagree": 0}, "on_each_pair's_order": {"agree": 2, "disagree": 1}, "mean_difference": -0.137, "mean_absolute_difference_as_percent_of_the_mean_size": 6.9, "mean_absolute_difference_in_changes_between_members_as_percent_of_their_mean_size": 86.6}, "B2GP-PLYP-D3(BJ) against ωB97M-V": {"on_each_member's_sign": {"agree": 3, "disagree": 0}, "on_each_pair's_order": {"agree": 3, "disagree": 0}, "mean_difference": 0.0367, "mean_absolute_difference_as_percent_of_the_mean_size": 2.2, "mean_absolute_difference_in_changes_between_members_as_percent_of_their_mean_size": 19.4}, "CCSD(T) against ωB97M-V": {"on_each_member's_sign": {"agree": 3, "disagree": 0}, "on_each_pair's_order": {"agree": 3, "disagree": 0}, "mean_difference": -0.04, "mean_absolute_difference_as_percent_of_the_mean_size": 1.9, "mean_absolute_difference_in_changes_between_members_as_percent_of_their_mean_size": 16.4}}}]}